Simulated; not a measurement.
{"formula": "Li2CuAs", "space_group": "P6_3/mmc", "property": "electric field gradients and quadrupole couplings", "method": {"name": "r²SCAN", "program": "dft", "known_error": "In our tests on 74 crystals, 83 quadrupole couplings of various elements lay typically 10% from the measured ones, and within 25% four times in five, though small ones can be far off."}, "notes": ["The gradients are for atoms at rest. Vzz is the tensor's principal value of largest size. A coupling is the size of eQVzz/h, for the isotope's tabulated quadrupole moment Q (Stone, IAEA, INDC(NDS)-0833, 2021)."], "caution": "Some of these results are doubtful; see the notes after them.", "structure": {"cell": {"a": 4.153, "c": 7.927}, "sites": [["Li", "4f", "1/3", "2/3", 0.5861], ["Cu", "2b", 0, 0, 0.25], ["As", "2c", "1/3", "2/3", 0.25]], "relaxed_in": "r²SCAN", "starting_structure": "a calculated one from the Materials Project"}, "values": {"sites": {"Li": {"Vzz_1e21_V_per_m2": 0.0}, "Cu": {"Vzz_1e21_V_per_m2": 8.29, "asymmetry": 0.0, "Vzz_axis": "along c", "isotope": "63Cu", "quadrupole_coupling_size_MHz": 44.1, "highest_NQR_line_MHz": 22.0}, "As": {"Vzz_1e21_V_per_m2": -1.47, "asymmetry": 0.0, "isotope": "75As", "quadrupole_coupling_size_MHz": 11.1, "highest_NQR_line_MHz": 5.53}}}, "ground_state": {"method": "r²SCAN", "program": "dft", "energy_above_hull_meV_per_atom": 0, "magnetic_order": "none"}, "notes_on_the_results": {"notes": ["By Löwdin's projections, Cu's d orbitals hold 9.82 electrons, and dxy + dx²−y² − (dxz + dyz)/2 − dz² is −0.05, with z along the axis of Vzz. These counts move charge from anions to cations, so they compare only between sites with like neighbours, and to about 0.03 electron. A positive imbalance makes Vzz more positive, but uneven p orbitals, which aren't counted, often outweigh it.", "At Li, Vzz is under 0.005 in size, and is counted as zero.", "At As, a coarser mesh of k-points may change the gradient by up to a quarter, or by 0.04 × 10²¹ V/m² where it is small.", "The remaining notes are on the crystal's structure and ground state.", "Learned potentials relaxed some other structures of this formula and put them higher, and DFT didn't calculate them, so one may still be lower."]}, "run_times": {"this_property": ["r²SCAN single point with electric field gradients (8 atoms, 4,400 k-points): 9 s on 16 vCPUs (Intel Xeon).", "r²SCAN single point with electric field gradients (8 atoms, 1,800 k-points): 17 s on 4 vCPUs (AMD EPYC).", "r²SCAN single point (8 atoms, 1,008 k-points): 11 s on 4 vCPUs (AMD EPYC).", "Together these used 4.3 vCPU-minutes."]}}